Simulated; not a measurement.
{"formula": "La3Pt3Bi4", "space_group": "I-43d", "property": "shifts of the vibrations at Γ with pressure", "method": {"name": "harmonic modes at Γ, from force constants by displacements in r²SCAN+rVV10, in cells with 2% less and more volume, with the shape and atoms relaxed", "program": "The DFT code, with our own scripts for the modes and their slopes", "known_error": "In our only test on a metal, Sb, the slope was nearly twice the measured one, while in 14 insulators without moments, half of 62 measured slopes, all under 10 cm⁻¹ per GPa, were met within 0.4."}, "notes": ["A Grüneisen parameter is −d ln ν/d ln V, and a slope is that times the frequency over the bulk modulus, both at zero pressure and 0 K.", "Under 50 cm⁻¹ neither a Grüneisen parameter nor a slope counts as a value, since a small error in the forces can change them much.", "In our tests, two codes' Grüneisen parameters differed by up to 0.15 for lines above 170 cm⁻¹, and mostly by up to 0.4 for those from 90 to 150, and none under 90 was compared. For a line near 90 cm⁻¹ that pressure softens fast, they were −5.9 and −4.4.", "In our tests on 20 non-magnetic metals in r²SCAN, 1.5 times the k-points along each axis changed the highest line's Grüneisen parameter by 3% or less in 18, and by 10 and 14% in the other two.", "The k-points can move a metal's low modes far: in our tests a denser mesh raised one by half in one metal, and made a large imaginary one real in another.", "The vibrations are calculated without spin–orbit coupling, which can shift them with such heavy atoms."], "caution": "Some of these results are doubtful; see the notes after them.", "values": {"highest_mode_slope_cm-1_per_GPa": 2.9, "highest_mode_gruneisen_parameter": 1.9, "least_gruneisen_parameter_of_modes_from_50_cm-1": 1.4, "modes": [{"frequency_cm-1": 38, "symmetry": "T2", "allowed_in": "Raman and infrared", "gruneisen_parameter": null, "slope_cm-1_per_GPa": null, "kinetic_energy_and_motion": "Pt 53%, Bi 28%, La 19%"}, {"frequency_cm-1": 45, "symmetry": "E", "allowed_in": "Raman", "gruneisen_parameter": null, "slope_cm-1_per_GPa": null, "kinetic_energy_and_motion": "Pt 57%, Bi 41%"}, {"frequency_cm-1": 46, "symmetry": "A2", "allowed_in": "neither Raman nor infrared", "gruneisen_parameter": null, "slope_cm-1_per_GPa": null, "kinetic_energy_and_motion": "Bi 60%, La 31%"}, {"frequency_cm-1": 53, "symmetry": "T1", "allowed_in": "neither Raman nor infrared", "gruneisen_parameter": 1.4, "slope_cm-1_per_GPa": 0.9, "kinetic_energy_and_motion": "Pt 65%, Bi 25%"}, {"frequency_cm-1": 55, "symmetry": "T2", "allowed_in": "Raman and infrared", "gruneisen_parameter": 2.2, "slope_cm-1_per_GPa": 1.4, "kinetic_energy_and_motion": "Pt 53%, Bi 46%"}, {"frequency_cm-1": 56, "symmetry": "T1", "allowed_in": "neither Raman nor infrared", "gruneisen_parameter": 2.6, "slope_cm-1_per_GPa": 1.7, "kinetic_energy_and_motion": "Pt 51%, Bi 42%"}, {"frequency_cm-1": 65, "symmetry": "T1", "allowed_in": "neither Raman nor infrared", "gruneisen_parameter": 2.3, "slope_cm-1_per_GPa": 1.8, "kinetic_energy_and_motion": "Bi 52%, La 25%, Pt 24%"}, {"frequency_cm-1": 67, "symmetry": "T2", "allowed_in": "Raman and infrared", "gruneisen_parameter": 4.2, "slope_cm-1_per_GPa": 3.4, "kinetic_energy_and_motion": "Bi 56%, Pt 29%"}, {"frequency_cm-1": 69, "symmetry": "A1", "allowed_in": "Raman", "gruneisen_parameter": 2.4, "slope_cm-1_per_GPa": 1.9, "kinetic_energy_and_motion": "Bi 100%"}, {"frequency_cm-1": 70, "symmetry": "E", "allowed_in": "Raman", "gruneisen_parameter": 2.3, "slope_cm-1_per_GPa": 1.9, "kinetic_energy_and_motion": "La 53%, Bi 45%"}, {"frequency_cm-1": 86, "symmetry": "T2", "allowed_in": "Raman and infrared", "gruneisen_parameter": 2.5, "slope_cm-1_per_GPa": 2.6, "kinetic_energy_and_motion": "Pt 53%, Bi 26%, La 21%; stretches Pt–Bi"}, {"frequency_cm-1": 88, "symmetry": "T1", "allowed_in": "neither Raman nor infrared", "gruneisen_parameter": 2.4, "slope_cm-1_per_GPa": 2.5, "kinetic_energy_and_motion": "Bi 57%, La 26%, Pt 17%; stretches Pt–Bi"}, {"frequency_cm-1": 93, "symmetry": "T2", "allowed_in": "Raman and infrared", "gruneisen_parameter": 2.5, "slope_cm-1_per_GPa": 2.7, "kinetic_energy_and_motion": "La 92%"}, {"frequency_cm-1": 97, "symmetry": "T1", "allowed_in": "neither Raman nor infrared", "gruneisen_parameter": 2.3, "slope_cm-1_per_GPa": 2.6, "kinetic_energy_and_motion": "Bi 55%, Pt 32%; stretches Pt–Bi"}, {"frequency_cm-1": 104, "symmetry": "A2", "allowed_in": "neither Raman nor infrared", "gruneisen_parameter": 2.5, "slope_cm-1_per_GPa": 3.1, "kinetic_energy_and_motion": "Pt 85%, Bi 15%; stretches Pt–Bi"}, {"frequency_cm-1": 106, "symmetry": "A2", "allowed_in": "neither Raman nor infrared", "gruneisen_parameter": 2.8, "slope_cm-1_per_GPa": 3.5, "kinetic_energy_and_motion": "La 69%, Bi 25%"}, {"frequency_cm-1": 107, "symmetry": "T2", "allowed_in": "Raman and infrared", "gruneisen_parameter": 2.4, "slope_cm-1_per_GPa": 3.0, "kinetic_energy_and_motion": "La 48%, Bi 43%"}, {"frequency_cm-1": 111, "symmetry": "E", "allowed_in": "Raman", "gruneisen_parameter": 2.6, "slope_cm-1_per_GPa": 3.4, "kinetic_energy_and_motion": "Bi 55%, La 45%"}, {"frequency_cm-1": 113, "symmetry": "T2", "allowed_in": "Raman and infrared", "gruneisen_parameter": 2.2, "slope_cm-1_per_GPa": 2.9, "kinetic_energy_and_motion": "La 59%, Pt 30%"}, {"frequency_cm-1": 116, "symmetry": "T1", "allowed_in": "neither Raman nor infrared", "gruneisen_parameter": 2.1, "slope_cm-1_per_GPa": 2.9, "kinetic_energy_and_motion": "La 55%, Bi 35%"}, {"frequency_cm-1": 123, "symmetry": "E", "allowed_in": "Raman", "gruneisen_parameter": 2.5, "slope_cm-1_per_GPa": 3.6, "kinetic_energy_and_motion": "Bi 59%, Pt 41%; stretches Pt–Bi"}, {"frequency_cm-1": 128, "symmetry": "T2", "allowed_in": "Raman and infrared", "gruneisen_parameter": 2.2, "slope_cm-1_per_GPa": 3.4, "kinetic_energy_and_motion": "Bi 44%, Pt 33%, La 23%; stretches Pt–Bi"}, {"frequency_cm-1": 131, "symmetry": "T1", "allowed_in": "neither Raman nor infrared", "gruneisen_parameter": 1.9, "slope_cm-1_per_GPa": 2.9, "kinetic_energy_and_motion": "La 64%, Bi 35%"}], "bulk_modulus_GPa": 85}, "structure": {"cell": {"a": 10.172}, "sites": [["La", "12a", 0.375, 0, 0.25], ["Pt", "12b", 0.875, 0, 0.25], ["Bi", "16c", 0.0845, 0.0845, 0.0845]], "relaxed_in": "r²SCAN+rVV10", "starting_structure": "a calculated one from the Materials Project"}, "ground_state": {"method": "r²SCAN+rVV10", "program": "dft", "energy_above_hull_meV_per_atom": 9, "magnetic_order": "none"}, "notes_on_the_results": {"notes": ["If it's really a metal, free electrons largely hide the infrared lines.", "A separate calculation of its harmonic spectrum, by frozen waves, found no imaginary mode at its own wavevectors."]}, "run_times": {"this_property": ["r²SCAN+rVV10 relaxation in a fixed cell, 3 runs (20 atoms, 6×6×6 k-mesh): from 30 s (1 step) to 42 s (2 steps) on 16 vCPUs (Intel Xeon), summing to 1.7 min.", "r²SCAN+rVV10 finite-difference Γ-point phonons with their ground state, 3 runs (20 atoms, 6×6×6 k-mesh): 13 to 19 min each on 16 vCPUs (Intel Xeon), summing to 47 min.", "Together these used 13 vCPU-hours."]}}